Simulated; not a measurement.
{"formula": "Gd2Al3Ge4", "space_group": "Cmce", "property": "orbital make-up of the electronic states", "method": {"name": "r²SCAN, with Löwdin's projections of the states", "program": "our DFT code", "known_error": "In our tests on 61 crystals, our DFT code and VASP agreed within 0.05 eV on a centre and 1 point on a share nine times in ten, but another choice of orbitals often changes a share by 10 to 60% of itself, and typically moves a centre by 0.1 eV, or by 0.3 for an early metal's d and 0.7 for a metal's p."}, "notes": ["Our DFT code projects the states on free atoms' orbitals, made orthogonal by Löwdin's method, and our own script averages over energy, so counts and shares are approximate.", "A shell's centre is the mean energy of the middle 80% of its filled states, over all its element's atoms, and its marks are the means around their 10% and 90% points. Its count includes its share of the bonds, so a formally empty shell has one too.", "r²SCAN puts Gd's filled 4f states about 3 eV too high, and its empty ones too low.", "Energies are from the Fermi level, and states are counted down to −12 eV, or −17 for Gd 5d, Al 3p, Ge 4s and Ge 4p. A shell may have gaps between its marks, so its centre is a mean and needn't be a level. Weight in a distant band can pull a mark far out, and the centre too.", "Densities of states are of both spins, and are converged to about 5%, except beside narrow peaks and in dips. Those at the Fermi level are averaged over about 0.1 eV, so beside a steep edge they take in its tail.", "The rest of the states lies in shells that aren't named, such as most elements' outer s, or in no orbital, as between the atoms. Most metals' empty p shells aren't projected on, so their neighbours' counts and shares take in part of that weight.", "The d shell of Gd is wide enough to take in part of the neighbours' states, so its weight in the filled states and at the Fermi level can be too high.", "These states are calculated without spin–orbit coupling, which would split Gd 4f.", "The remaining notes are on the crystal's structure and ground state.", "r²SCAN can choose the wrong magnetic order in a metal."], "caution": "The crystal's structure or ground state is in some doubt; see the notes after the results.", "values": {"filled_shells": {"Gd 5d": {"electrons_per_atom": 2.2, "centre_eV": -3.38, "lower_mark_eV": -8.8, "upper_mark_eV": -0.9}, "Gd 4f": {"electrons_per_atom": 7.1, "centre_eV": -5.88, "lower_mark_eV": -5.9, "upper_mark_eV": -5.8}, "Al 3p": {"electrons_per_atom": 1.9, "centre_eV": -5.26, "lower_mark_eV": -10.5, "upper_mark_eV": -1.8}, "Ge 4s": {"electrons_per_atom": 1.3, "centre_eV": -8.9, "lower_mark_eV": -11.4, "upper_mark_eV": -3.3}, "Ge 4p": {"electrons_per_atom": 2.9, "centre_eV": -3.48, "lower_mark_eV": -7.1, "upper_mark_eV": -1.1}}, "states_at_the_fermi_level_per_eV_per_atom": 0.27, "mean_states_per_eV_per_atom_in_ranges_from_the_fermi_level": {"−1.5 to 0 eV": 0.26, "−0.3 to 0 eV": 0.2, "0 to 0.3 eV": 0.36, "0 to 1.5 eV": 1.41}, "shares_at_the_fermi_level_percent": {"Gd 5d": 33, "Ge 4p": 25, "Al 3p": 14, "Ge 4s": 6, "Gd 4f": 5, "the rest": 18}, "states_at_the_fermi_level_per_eV_per_atom_of_its_element": {"Gd 5d": 0.39, "Gd 4f": 0.057, "Al 3p": 0.11, "Ge 4s": 0.037, "Ge 4p": 0.15}}, "structure": {"cell": {"a": 6.039, "b": 14.74, "c": 7.853}, "sites": [["Gd", "8f", 0, 0.1141, 0.4192], ["Al", "4a", 0, 0, 0], ["Al", "8e", 0.25, 0.2842, 0.25], ["Ge", "8e", 0.25, 0.4541, 0.25], ["Ge", "8f", 0, 0.1862, 0.0542]], "relaxed_in": "r²SCAN", "starting_structure": "a calculated one from the Materials Project"}, "ground_state": {"method": "r²SCAN", "program": "our DFT code", "energy_above_hull_meV_per_atom": 45, "magnetic_order": "ferromagnetic", "kind_of_order_is_decided_in_this_method": false}, "notes_on_the_results": {"notes": ["Within 1.5 eV of the Fermi level the density of states, per eV and atom and averaged over about 0.1 eV, is highest (4.18) at +1.20 eV. It stays above half of that from +1.02 to +1.38 eV. Within 1.5 eV of the Fermi level it is lowest (0.17) at −0.45 eV.", "The remaining notes are on the crystal's structure and ground state.", "The magnetic order is undecided, since the lowest states are too close to rank with confidence."]}, "run_times": {"this_property": ["Our DFT code, r²SCAN single point with density of states (18 atoms, 245 k-points, 1,296-point k-mesh for the density of states, spin-polarised): 2.2 min on 16 vCPUs (AMD EPYC)."]}}